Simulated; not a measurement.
{"formula": "ScZrFe4", "space_group": "F-43m", "property": "magnetic moments under pressure", "method": {"name": "r²SCAN, from cells of slightly less and more volume with the shape and atoms relaxed, at 0 K", "program": "dft", "known_error": "In our tests of r²SCAN on three strongly magnetic metals, the net moment's fall with pressure was within 12% of the measured one in two of them, but three times too small in YFe₂, and in 29 crystals whose d ln m/d ln V was 1 or more, another meta-GGA found no magnetic order in half, and typically differed by a factor of two in the rest."}, "notes": ["The remaining notes are on the crystal's structure and ground state.", "r²SCAN can give a metal moments that are too large, or that the real one lacks, and can choose the wrong order."], "values": {"log_moment_slope_with_log_volume": 1.02, "hydrostatic_bulk_modulus_GPa": 133}, "structure": {"cell": {"a": 7.07}, "sites": [["Sc", "4a", 0, 0, 0], ["Zr", "4c", 0.25, 0.25, 0.25], ["Fe", "16e", 0.6253, 0.6253, 0.6253]], "relaxed_in": "r²SCAN", "starting_structure": "a calculated one from the Materials Project"}, "ground_state": {"method": "r²SCAN", "program": "dft", "energy_above_hull_meV_per_atom": 0, "magnetic_order": "ferrimagnetic"}, "notes_on_the_results": {"notes": ["With 2% less and more volume (steps of 0.02 in ln V), and the shape and atoms relaxed, in the same magnetic order, the pressure changes by +2.75 and −2.55 GPa, which is a bulk modulus of 133 GPa.", "The integral of the spin density's size, which is 2.20 μB per atom, changes by −2.06% when squeezed and by +2.00% when stretched, so d ln m/d ln V is 1.02. The net moment changes by −0.054 and +0.046 μB per formula unit."]}, "run_times": {"this_property": ["r²SCAN relaxation in a fixed cell, 3 runs (6 atoms, 1,024 k-points, spin-polarised): from 8 s (1 step) to 10 s (3 steps) on 16 vCPUs (AMD EPYC), summing to 27 s."]}}